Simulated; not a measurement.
{"formula": "BaHfN2", "space_group": "I-42d", "property": "elastic stiffness", "method": {"name": "r²SCAN, from the stresses under strains of about 1% with the atoms relaxed, at 0 K", "program": "dft", "known_error": "In our tests of r²SCAN on semiconductors and insulators without moments, the bulk modulus was typically 6% from the measured one (167 crystals), and the shear modulus 4%, mostly too high (57)."}, "notes": ["The constants are the independent ones, in Voigt's notation, with x along a and y in the plane of a and b.", "The first three moduli are a polycrystal's, as Hill's means of Reuss's and Voigt's bounds, and they give the sound speeds and the Debye temperature. The hydrostatic bulk modulus is a single crystal's, in the limit of zero pressure. The minimum conductivity is Cahill's estimate of what vibrations alone would carry in the same solid fully disordered, at high temperature, and isn't the crystal's.", "An elastically stable crystal can still have unstable vibrations.", "The values leave out spin–orbit coupling.", "The remaining notes are on the crystal's structure and ground state.", "The gap in r²SCAN is typically 20 to 30% too narrow, by our tests."], "caution": "The crystal's structure or ground state is in some doubt; see the notes after the results.", "structure": {"cell": {"a": 5.957, "c": 8.632}, "sites": [["Ba", "4a", 0, 0, 0], ["Hf", "4b", 0, 0, 0.5], ["N", "8d", 0.3466, 0.25, 0.125]], "relaxed_in": "r²SCAN", "starting_structure": "a calculated one from the Alexandria database"}, "values": {"bulk_modulus_GPa": 89.9, "shear_modulus_GPa": 32.4, "young_modulus_GPa": 86.8, "poisson_ratio": 0.34, "elastically_stable": true, "elastic_constants_GPa": {"C11": 183, "C12": 63.8, "C13": 75.0, "C33": 83.5, "C44": 40.0, "C66": 21.9}, "density_g_per_cm3": 7.46, "hydrostatic_bulk_modulus_GPa": 82.2, "bulk_modulus_bounds_GPa": [82.2, 97.5], "shear_modulus_bounds_GPa": [28.6, 36.1], "universal_anisotropy_index": 1.5, "bulk_over_shear_modulus": 2.77, "young_moduli_along_x_y_z_GPa": [116, 116, 38.0], "linear_compressibilities_along_x_y_z_per_TPa": [0.91, 0.91, 10.4], "longitudinal_sound_speed_km_per_s": 4.22, "transverse_sound_speed_km_per_s": 2.08, "mean_sound_speed_km_per_s": 2.34, "debye_temperature_K": 260, "minimum_lattice_thermal_conductivity_W_per_m_K": 0.65}, "ground_state": {"method": "r²SCAN", "program": "dft", "energy_above_hull_meV_per_atom": 68, "magnetic_order": "none"}, "notes_on_the_results": {"notes": ["The remaining notes are on the crystal's structure and ground state.", "The crystal lies 68 meV per atom above another structure of this formula, one from the Materials Project in space group P4/nmm."]}, "run_times": {"this_property": ["r²SCAN relaxation in a fixed cell for the elastic constants, 2 runs (8 atoms, 5×5×5 k-mesh, 5 steps): 8 to 18 s each on 16 vCPUs.", "r²SCAN relaxation in a fixed cell for the elastic constants, 3 runs (8 atoms, 5×5×5 k-mesh): from 7 s (1 step) to 34 s (5 steps) on 4 vCPUs (Intel Xeon), summing to 73 s.", "Together these used 12 vCPU-minutes."]}}